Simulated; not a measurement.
{"property": "binding energies and charge levels of a defect pair", "host": "β-Si₃N₄", "formula": "Si3N4", "space_group": "P6_3/m", "defect": "P on a site of Si next to an interstitial O", "symbol": "P_Si–O_i", "method": "The defects' values and the gaps are calculated by DFT, and not measured. The main ones are the hybrid HSE06's, with PBE0's and r²SCAN's beside them where those were obtained. The program is the DFT code, a plane-wave PAW code, at 420 eV, with one mean-value k-point in each supercell. In every functional the cell is held at r²SCAN's lattice, and the host's sites and the distances between them are r²SCAN's. At each charge r²SCAN relaxed many starts in the small cell (sites, bonds made or broken, spins and random moves), and the best of those in the main cell. HSE06 then relaxed the best few at the charges that might be stable, with further starts where a carrier might settle on one atom. PBE0, whose gap is wider, relaxed HSE06's lowest states again. Charged cells have Kumagai and Oba's correction (Phys. Rev. B 89, 195205), by our own code, with the static permittivity. Band edges are the perfect crystal's in the same functional, a hybrid's from a coarse mesh plus r²SCAN's change to a fine one, and they aren't shifted to the measured gap. As a check of the size, r²SCAN's lowest structures were relaxed again in the large cell. There is no spin–orbit coupling, dispersion term or vibrational energy. Each run's spin is collinear and fixed. Open shells with no net spin were tried only on dangling bonds in a covalent crystal, or where some moments had turned over by themselves. Holes on separate anions were mostly tried only with parallel spins, so their net spin is undecided.", "known_error": "Against 60 measured levels of pairs, most of them in Si and none a deep one in an oxide, this method's HSE06 missed by 0.09 eV on average and by at most 0.42, so close levels or spins may be in the wrong order, and 14 of the 60 came out metastable or at or beyond a band's edge. Against 18 measured binding energies HSE06 missed by 0.21 eV on average and by at most 0.74, nearly always binding too strongly. Other functionals' values weren't checked against measurements. Levels in wide-gap oxides and nitrides are probably less sure, since they move with the share of exact exchange. The large cell moved about 95% of r²SCAN's levels and bindings by 0.09 eV or less, though it tends to move a layered host's further. Searching 61 defects again, with three times the random moves, found a lower state in HSE06 for 5 of them, by 0.2 to 0.5 eV, and at 7 of 183 stable charges.", "definitions": "The two parts are nearest neighbours of their kinds of site, and an interstitial lies beside its partner or on an atom beside it. A binding energy is the separate parts' energy less the pair's, so it's positive where they attract. At a fixed charge the parts share it in the cheapest way that their counted states allow, which may leave a hole (h⁺) or an electron (e⁻) to the crystal. At a given Fermi level each has its own stable charge, and electrons come and go at that level. A neutral defect is the lowest of its neutral state and its charged ones with their carriers given to the crystal, at the band's edge or self-trapped. Each charge has the lowest sites, shape and spin that were found for it, so a level may join states on unlike sites. Levels are thermodynamic. Stable charges, structures and unlabelled values are HSE06's. A level at or just beyond an edge is of a localised state, and may lie inside the real gap, above all where HSE06's is too narrow. Another functional's values are for the same charges, from its own valence band, and may lie outside its own gap. They're left out where no such state was obtained in it, or its lowest isn't counted. A state isn't counted if a carrier has over 30% of its weight spread on the far half of the atoms, so shallow, hydrogen-like levels are missing, and such a donor or acceptor shows as charged across the gap. Nor is one in which the host breaks down at an extreme charge, by joining its anions with more holes than the parts bring or by further atoms leaving their sites, though most that have a milder charge's shape do count, as do most pairs with v_O at +2. Such states weren't searched in full. A state's energy is its cell's less the perfect cell's, with its electrons exchanged at the valence band's top and no reservoir for its atoms. Its nearest atoms are in Å from its middle. An atom's moment is the spin in its share of the cell, which can be a neighbour's dangling bond's. A small v is a vacancy.", "notes_with_values_in_HSE06_unless_they_name_another_method": ["Some of these results are doubtful; see the notes after them."], "band_gap_eV": {"HSE06": 5.78, "PBE0": 6.54, "r2SCAN": 4.99}, "binding_energies": {"at_fixed_charge": [{"reaction": "P_Si(+1) + O_i(0) → P_Si–O_i(+1)", "binding_eV": {"HSE06": -0.05, "PBE0": -0.05, "r2SCAN": -0.13, "r2SCAN_in_the_large_cell": -0.11}}, {"reaction": "P_Si(+1) + O_i(-1) → P_Si–O_i(0)", "binding_eV": {"HSE06": 1.13, "PBE0": 1.14, "r2SCAN": 1.17, "r2SCAN_in_the_large_cell": 1.16}}, {"reaction": "P_Si(+1) + O_i(-2) → P_Si–O_i(-1)", "binding_eV": {"HSE06": 1.9, "PBE0": 1.9, "r2SCAN": 1.9, "r2SCAN_in_the_large_cell": 1.89}}, {"reaction": "P_Si(-1) + O_i(-2) → P_Si–O_i(-3)", "binding_eV": {"HSE06": 0.16, "PBE0": 0.15, "r2SCAN": 0.09, "r2SCAN_in_the_large_cell": 0.04}}], "by_fermi_level_in_HSE06": [{"fermi_level": "the valence band's top", "reaction": "P_Si(+1) + O_i(+1) + e⁻ → P_Si–O_i(+1)", "binding_eV": {"HSE06": -0.13}}, {"fermi_level": "mid-gap", "reaction": "P_Si(+1) + O_i(-2) → P_Si–O_i(-1)", "binding_eV": {"HSE06": 1.9}}, {"fermi_level": "the conduction band's bottom", "reaction": "P_Si(-3) + O_i(-2) → P_Si–O_i(-3) + 2 e⁻", "binding_eV": {"HSE06": -1.41}}], "between_neutral_defects_in_HSE06": {"binding_eV": {"HSE06": 3.32}, "with_their_carriers_in_the_crystal": []}}, "stable_charges_in_HSE06": [1, 0, -1, -3], "charge_transition_levels": [{"transition": "(+1/0)", "above_valence_band_eV": {"HSE06": 1.36, "PBE0": 1.73, "r2SCAN": 0.43, "r2SCAN_in_the_large_cell": 0.45}, "below_conduction_band_in_HSE06_eV": 4.42}, {"transition": "(0/-1)", "above_valence_band_eV": {"HSE06": 1.65, "PBE0": 2.03, "r2SCAN": 1.09, "r2SCAN_in_the_large_cell": 1.07}, "below_conduction_band_in_HSE06_eV": 4.13}, {"transition": "(-1/-3)", "above_valence_band_eV": {"HSE06": 4.89, "PBE0": 5.28, "r2SCAN": 4.25, "r2SCAN_in_the_large_cell": 4.27}, "below_conduction_band_in_HSE06_eV": 0.89}], "levels_of_metastable_charges_between": [{"transition": "(-2/-3)", "above_valence_band_eV": {"HSE06": 3.75, "r2SCAN": 3.24}, "below_conduction_band_in_HSE06_eV": 2.02}], "parts_alone": {"P_Si": {"stable_charges_in_HSE06": [1, -1, -3], "charge_transition_levels": [{"transition": "(+1/-1)", "above_valence_band_eV": {"HSE06": 4.02, "PBE0": 4.4, "r2SCAN": 3.34, "r2SCAN_in_the_large_cell": 3.34}, "below_conduction_band_in_HSE06_eV": 1.76}, {"transition": "(-1/-3)", "above_valence_band_eV": {"HSE06": 4.99, "PBE0": 5.38, "r2SCAN": 4.32, "r2SCAN_in_the_large_cell": 4.34}, "below_conduction_band_in_HSE06_eV": 0.79}], "levels_of_metastable_charges_between": [{"transition": "(+1/0)", "above_valence_band_eV": {"HSE06": 4.73, "r2SCAN": 4.01}, "below_conduction_band_in_HSE06_eV": 1.05}, {"transition": "(0/-1)", "above_valence_band_eV": {"HSE06": 3.31, "r2SCAN": 2.67}, "below_conduction_band_in_HSE06_eV": 2.47}, {"transition": "(-1/-2)", "above_valence_band_eV": {"HSE06": 5.28, "PBE0": 5.67, "r2SCAN": 4.54, "r2SCAN_in_the_large_cell": 4.56}, "below_conduction_band_in_HSE06_eV": 0.49}, {"transition": "(-2/-3)", "above_valence_band_eV": {"HSE06": 4.7, "PBE0": 5.08, "r2SCAN": 4.1, "r2SCAN_in_the_large_cell": 4.12}, "below_conduction_band_in_HSE06_eV": 1.08}]}, "O_i": {"stable_charges_in_HSE06": [1, 0, -2], "charge_transition_levels": [{"transition": "(+1/0)", "above_valence_band_eV": {"HSE06": 0.08, "PBE0": 0.46, "r2SCAN": -0.55, "r2SCAN_in_the_large_cell": -0.53}, "below_conduction_band_in_HSE06_eV": 5.7}, {"transition": "(0/-2)", "above_valence_band_eV": {"HSE06": 2.48, "PBE0": 2.86, "r2SCAN": 1.78, "r2SCAN_in_the_large_cell": 1.76}, "below_conduction_band_in_HSE06_eV": 3.3}], "levels_of_metastable_charges_between": [{"transition": "(0/-1)", "above_valence_band_eV": {"HSE06": 2.54, "PBE0": 2.92, "r2SCAN": 1.73, "r2SCAN_in_the_large_cell": 1.73}, "below_conduction_band_in_HSE06_eV": 3.24}, {"transition": "(-1/-2)", "above_valence_band_eV": {"HSE06": 2.41, "PBE0": 2.8, "r2SCAN": 1.82, "r2SCAN_in_the_large_cell": 1.79}, "below_conduction_band_in_HSE06_eV": 3.36}]}}, "states": [{"method": "HSE06", "charge": 3, "stable_for_fermi_levels_eV": null, "net_spin_μB": 0, "structure": "One P lies on a 4-fold site of Si, with 4 N at 1.60 to 1.77 Å. One O lies between the sites, with 1 N at 1.22 Å. Those two atoms are 2.42 Å apart. Of the host's other atoms, these have drawn together: N–Si from 3.11 to 1.87 Å and Si–Si from 3.00 to 2.48 Å. Of the host's other atoms, these have drawn apart: N–Si from 1.73 to 2.97 Å.", "energy_eV": {"HSE06": -680.654}, "of_which_Kumagai_Oba_correction_eV": 2.029}, {"method": "HSE06", "charge": 2, "stable_for_fermi_levels_eV": null, "net_spin_μB": 1, "structure": "One P lies on a 4-fold site of Si, with 4 N at 1.63 to 1.72 Å. One O lies between the sites, with 1 N at 1.31 Å. Those two atoms are 2.43 Å apart. Of the host's other atoms, these have drawn together: N–Si from 3.11 to 1.92 Å and Si–Si from 3.00 to 2.50 Å. Of the host's other atoms, these have drawn apart: N–Si from 1.73 to 2.88 Å. Its largest moments, in μB, are 0.63 on O and 0.26 on N.", "energy_eV": {"HSE06": -682.095}, "of_which_Kumagai_Oba_correction_eV": 0.93}, {"method": "HSE06", "charge": 1, "stable_for_fermi_levels_eV": [0.0, 1.36], "net_spin_μB": 0, "structure": "One P lies on a 4-fold site of Si, with 4 N at 1.63 to 1.66 Å. One O lies between the sites, with 1 N at 1.42 Å and 1 Si at 1.69 Å. Those two atoms are 2.48 Å apart. Of the host's other atoms, these have drawn apart: Si–N from 1.73 to 2.43 Å.", "energy_eV": {"HSE06": -682.575}, "of_which_Kumagai_Oba_correction_eV": 0.272, "nearest_atoms": ["P 0.42 0.85 -0.80", "O -0.42 -0.85 0.80", "N -0.30 0.56 0.64", "N 0.56 2.47 -0.78", "N 1.88 0.09 -0.76", "N -0.44 0.26 -2.09", "Si -2.10 -1.07 0.75", "Si 0.39 0.85 2.23"], "next_state_found": {"method": "HSE06", "higher_by_eV": {"HSE06": 0.17}, "net_spin_μB": 0, "structure": "One P lies on a 4-fold site of Si, with 4 N at 1.63 to 1.65 Å. One O lies 0.89 Å from a 3-fold site of N, with 1 N at 1.39 Å and 1 Si at 1.64 Å. Those two atoms are 2.50 Å apart. Of the host's other atoms, these have drawn apart: Si–N from 1.74 to 2.57 Å."}}, {"method": "HSE06", "charge": 0, "stable_for_fermi_levels_eV": [1.36, 1.65], "net_spin_μB": 1, "structure": "One O lies between the sites, with 1 P at 1.48 Å, 9 N at 2.48 to 2.90 Å and 2 Si at 2.64 to 2.72 Å. One P lies between the sites, with 1 O at 1.48 Å and 3 N at 1.66 to 1.69 Å. A 4-fold site of Si is empty, 2.66 Å from the O and 1.18 Å from the P. Those two atoms are 1.48 Å apart. Its largest moments, in μB, are 0.78 on N.", "energy_eV": {"HSE06": -681.219}, "of_which_Kumagai_Oba_correction_eV": 0, "nearest_atoms": ["O -1.24 0.61 0.00", "P 0.09 -0.04 0.00", "N -0.24 -1.66 0.00", "N 0.95 0.42 -1.38", "N 0.95 0.42 1.37", "N 2.61 -1.68 0.00"], "next_state_found": {"method": "HSE06", "higher_by_eV": {"HSE06": 0.54}, "net_spin_μB": 1, "structure": "One P lies 0.31 Å from a 4-fold site of Si, with 1 O at 1.68 Å and 4 N at 1.70 to 1.85 Å. One O lies between the sites, with 1 P at 1.68 Å and 4 N at 2.11 to 2.48 Å. Those two atoms are 1.68 Å apart. Its largest moments, in μB, are 0.70 on O and 0.22 on N."}}, {"method": "HSE06", "charge": -1, "stable_for_fermi_levels_eV": [1.65, 4.89], "net_spin_μB": 0, "structure": "One O lies between the sites, with 1 P at 1.48 Å, 9 N at 2.47 to 2.90 Å and 2 Si at 2.65 to 2.73 Å. One P lies between the sites, with 1 O at 1.48 Å and 3 N at 1.66 to 1.69 Å. A 4-fold site of Si is empty, 2.63 Å from the O and 1.14 Å from the P. Those two atoms are 1.48 Å apart.", "energy_eV": {"HSE06": -679.573}, "of_which_Kumagai_Oba_correction_eV": 0.165, "nearest_atoms": ["O -1.23 0.61 0.00", "P 0.10 -0.05 0.00", "N -0.26 -1.67 0.00", "N 0.94 0.43 -1.39", "N 0.94 0.43 1.38", "N 2.57 -1.65 0.00"]}, {"method": "HSE06", "charge": -2, "stable_for_fermi_levels_eV": null, "net_spin_μB": 1, "structure": "One O lies between the sites, with 1 P at 1.51 Å, 8 N at 2.45 to 2.97 Å and 3 Si at 2.76 to 2.98 Å. One P lies 0.89 Å from a 4-fold site of Si, with 1 O at 1.51 Å and 3 N at 1.77 to 1.84 Å. Those two atoms are 1.51 Å apart. Its largest moments, in μB, are 0.38 on P, 0.12 on N, 0.11 on N and 0.10 on N.", "energy_eV": {"HSE06": -673.555}, "of_which_Kumagai_Oba_correction_eV": 0.719}, {"method": "HSE06", "charge": -3, "stable_for_fermi_levels_eV": [4.89, 5.78], "net_spin_μB": 0, "structure": "One N lies between the sites, with 1 P at 1.62 Å, 2 Si at 1.84 to 1.85 Å and 1 O at 2.19 Å. One P lies between the sites, with 3 N at 1.62 to 1.88 Å. One O lies between the sites, with 3 Si at 1.73 to 1.86 Å and 2 N at 2.19 to 2.21 Å. A 4-fold site of Si is empty, 2.00 Å from the N, 1.68 Å from the P and 2.64 Å from the O. A 3-fold site of N is empty, 1.03 Å from the N, 2.21 Å from the P and 1.25 Å from the O. The two empty sites are 1.74 Å apart.", "energy_eV": {"HSE06": -669.8}, "of_which_Kumagai_Oba_correction_eV": 1.659, "nearest_atoms": ["N 0.22 -0.72 0.45", "P 0.73 -0.98 -1.07", "O -1.19 0.84 1.06", "Si 0.43 0.60 1.72", "Si -1.62 -0.75 0.54", "N 2.22 -0.11 -0.99", "N -0.24 -0.01 -2.36", "N 0.75 2.47 -0.94", "Si -2.71 1.80 0.59", "N -3.18 0.13 0.41", "N -2.22 2.71 2.05"], "next_state_found": {"method": "HSE06", "higher_by_eV": {"HSE06": 0.43}, "net_spin_μB": 0, "structure": "One O lies between the sites, with 1 P at 1.57 Å, 1 Si at 1.85 Å and 1 N at 2.38 Å. One P lies between the sites, with 1 O at 1.57 Å and 2 N at 1.74 to 1.81 Å. A 4-fold site of Si is empty, 2.30 Å from the O and 1.90 Å from the P. Those two atoms are 1.57 Å apart. Of the host's other atoms, these have drawn together: Si–N from 3.11 to 1.83 Å."}}, {"method": "HSE06", "charge": -4, "stable_for_fermi_levels_eV": null, "net_spin_μB": 1, "structure": "One P lies between the sites, with 1 O at 1.57 Å and 1 N at 1.75 Å. One O lies between the sites, with 1 P at 1.57 Å, 1 Si at 1.87 Å and 1 N at 2.41 Å. A 4-fold site of Si is empty, 2.21 Å from the P and 2.55 Å from the O. Those two atoms are 1.57 Å apart. Of the host's other atoms, these have drawn together: N–Si from 3.11 to 1.80 Å. Of the host's other atoms, these have drawn apart: Si–N from 1.73 to 2.39 Å. Its largest moments, in μB, are 0.49 on P.", "energy_eV": {"HSE06": -663.33}, "of_which_Kumagai_Oba_correction_eV": 3.074}, {"method": "HSE06", "charge": -5, "stable_for_fermi_levels_eV": null, "net_spin_μB": 0, "structure": "One P lies between the sites, with 1 O at 1.61 Å, 1 N at 1.80 Å and 1 Si at 2.29 Å. One O lies between the sites, with 1 P at 1.61 Å and 1 Si at 1.81 Å. A 4-fold site of Si is empty, 2.40 Å from the P and 2.61 Å from the O. Those two atoms are 1.61 Å apart. Of the host's other atoms, these have drawn together: N–Si from 3.11 to 1.78 Å. Of the host's other atoms, these have drawn apart: Si–N from 1.73 to 2.53 Å.", "energy_eV": {"HSE06": -658.091}, "of_which_Kumagai_Oba_correction_eV": 4.771}], "search": {"charges_tried": [-7, -6, -5, -4, -3, -2, -1, 0, 1, 2, 3], "r2SCAN_relaxations_in_the_small_cell": 742, "r2SCAN_relaxations_in_the_main_cell": 83, "HSE06_relaxations": 26}, "host_crystal": {"lattice": "relaxed in r²SCAN", "primitive_cell_Å": ["0.0000 0.0000 -2.9056", "3.8027 -6.5865 0.0000", "-7.6055 0.0000 0.0000"], "atoms_Å": ["Si -4.0126 -3.9121 -2.1792", "Si 0.2099 -2.6744 -0.7264", "Si 1.3817 -5.4311 -0.7264", "Si -5.1844 -1.1554 -2.1792", "Si -2.2112 -1.5190 -2.1792", "Si -1.5916 -5.0676 -0.7264", "N -3.8027 -2.1955 -2.1792", "N 0.0000 -4.3910 -0.7264", "N -2.4278 -4.6168 -2.1792", "N -1.3750 -1.9697 -0.7264", "N -4.8211 -4.4109 -0.7264", "N 1.0184 -2.1756 -2.1792", "N 1.4094 -6.3806 -2.1792", "N -5.2121 -0.2059 -0.7264"], "static_permittivity_in_r2SCAN_xx_yy_zz": [7.7, 7.7, 7.7], "supercells": {"small": {"atoms": 84, "nearest_image_Å": 9.6}, "main": {"atoms": 168, "nearest_image_Å": 13.2, "matrix": [[0, 2, 1], [0, 1, -1], [-4, -1, 0]], "k_point": [0.105, -0.188, -0.292]}, "large": {"atoms": 336, "nearest_image_Å": 16.3}}}, "notes_on_the_results": {"notes_with_values_in_HSE06_unless_they_name_another_method": ["P_Si–O_i(-3) has more of the host's atoms off their sites than at +1, so its further carriers may be held by the rearranged host as much as by the defect.", "P_Si(-3) has more electrons than such parts usually hold, near the conduction band, so some may be the host's own.", "O_i(-2) has more of the host's atoms off their sites than at 0, so its further carriers may be held by the rearranged host as much as by the defect."]}, "run_times": ["search of many r²SCAN relaxations, four at a time, in the small cell, 16 runs (84 to 85 atoms): 636 to 1,623 s each on 16 vCPUs (AMD EPYC, Intel Xeon).", "r²SCAN relaxation, in the main cell, 84 runs: 36 to 227 s each on 8 vCPUs (AMD EPYC, Intel Xeon).", "HSE06 band edges, in the primitive cell (14 atoms): 13 s on 32 vCPUs (AMD EPYC).", "r²SCAN band edges, in the primitive cell, 2 runs (14 atoms): 4 to 16 s each on 32 vCPUs (AMD EPYC).", "HSE06 relaxation, in the main cell, 27 runs: 5 to 13 s each on one H100.", "r²SCAN relaxation, in the large cell: 35 s on 32 vCPUs (AMD EPYC).", "r²SCAN relaxation, in the large cell, 5 runs: 5 to 8 s each on one H100.", "PBE0 relaxation, in the main cell, 6 runs: 5 to 7 s each on one H100.", "PBE0 band edges, in the primitive cell (14 atoms): 11 s on 32 vCPUs (AMD EPYC)."]}